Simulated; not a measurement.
{"formula": "YAsS3", "space_group": "Ama2", "property": "band gap", "method": {"name": "HSE06, without phonons or spin–orbit coupling, but for the values that name the coupling", "program": "dft", "known_error": "In our tests on 150 semiconductors to which it gave 1 to 4 eV, HSE06 missed the measured gap by 0.3 eV on average, and was up to about 1 eV too narrow in ionic ones."}, "notes": ["Coordinates of k are in the reciprocal axes of the conventional cell."], "structure": {"cell": {"a": 10.147, "b": 7.558, "c": 7.006}, "sites": [["Y", "4a", 0, 0, 0], ["As", "4b", 0.25, 0.1793, 0.3726], ["S", "4b", 0.25, 0.3858, 0.6089], ["S", "8c", 0.0794, 0.2913, 0.2028]], "relaxed_in": "r²SCAN+rVV10", "starting_structure": "a calculated one from the Alexandria database"}, "values": {"band_gap_eV": 2.33, "gap_type": "direct", "valence_top_at": "zone-boundary point k = (0, 1, 0)", "conduction_bottom_at": "zone-boundary point k = (0, 1, 0)", "least_direct_gap_eV": 2.33, "band_gap_with_spin_orbit_eV": 2.33}, "ground_state": {"method": "r²SCAN+rVV10", "program": "dft", "energy_above_hull_meV_per_atom": 82, "band_gap_eV": 1.84, "magnetic_order": "none"}, "notes_on_the_results": {"notes": ["Spin–orbit coupling doesn't change the gap in r²SCAN on this structure, and so is taken not to change HSE06's."]}, "run_times": {"this_property": ["HSE06 single point with band energies (10 atoms, 63 k-points, bands at 5 k-points): 42 s on 16 vCPUs (AMD EPYC).", "r²SCAN single point, 2 runs (10 atoms): 10 s (48 k-points) and 18 s (144 k-points) on 4 vCPUs (AMD EPYC).", "r²SCAN single point with band energies, 2 runs (10 atoms, 48 k-points): 14 s (bands at 14 k-points) and 25 s (bands at 58 k-points) on 4 vCPUs (AMD EPYC).", "r²SCAN+SOC single point with band energies (10 atoms, 48 k-points, with a search for the band edges over many further k-points): 37 s on 16 vCPUs (AMD EPYC).", "Together these used 26 vCPU-minutes.", "Of these, the runs added for a study of the band edges with spin–orbit coupling (methods run: r²SCAN, r²SCAN+SOC) used 14 vCPU-minutes.", "A calculation may also rest on runs that weren't added for it."]}}